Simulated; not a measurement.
{"formula": "Ag2SnSeS2", "space_group": "Cmc2_1", "property": "point defect", "of": {"defect": "F on S's site"}, "method": {"name": "HSE06 supercell at one k-point, with the atoms held where r²SCAN+rVV10 left them after a search in PBEsol, and corrected for its size", "program": "VASP 6.6.1, with our DFT code for the band gap and the permittivities, and pydefect 0.10.1 for the correction"}, "notes": ["Charges from +1 to −1 were calculated, in a supercell of 48 atoms whose images lie 9.9 Å apart. There, at one mean-value k-point, away from Γ, VASP relaxed twelve defect structures with PBEsol, and then, with r²SCAN+rVV10, the best at each charge that the defect held. A relaxation stops, often at its first step in the second functional, once it is predicted to gain under 4 meV more in the first or 8 meV in the second, and that gain is counted. One that runs out of steps may have up to 50 meV left. The size correction (after Kumagai and Oba) uses a static permittivity of 9.7 to 12.4 by axis, from our DFT code's perturbation theory with r²SCAN. That functional gives this crystal a direct gap of only 0.46 eV, so the permittivity is a rough one, from a coarse k-mesh that avoids the points of high symmetry.", "Only the nearest neighbours are listed, so longer bonds may be left out.", "The remaining notes are on the crystal's structure and ground state.", "r²SCAN+rVV10 puts Cu's and Ag's filled d levels too high, so such a compound's gap is typically 0.6 to 1.1 eV too narrow, and can close."], "caution": "Some of these results are doubtful; see the notes after them.", "values": {"host_band_gap_eV": 1.04, "stable_charges": [1, -1], "further_charges_may_be_stable": true, "transition_levels": [{"charges": "+1/-1", "above_valence_band_eV": 0.94, "below_conduction_band_eV": 0.1}]}, "structure": {"cell": {"a": 12.276, "b": 7.176, "c": 6.844}, "sites": [["Ag", "8b", 0.174, 0.1447, 0], ["Sn", "4a", 0, 0.3287, 0.4623], ["Se", "4a", 0, 0.3275, 0.8449], ["S", "8b", 0.164, 0.1797, 0.3644]], "relaxed_in": "r²SCAN+rVV10", "starting_structure": "a calculated one from the Alexandria database"}, "ground_state": {"method": "r²SCAN+rVV10", "program": "our DFT code", "energy_above_hull_meV_per_atom": 40, "magnetic_order": "none"}, "repeats": [{"of": "the study of a defect in HSE06", "report": ["Our DFT code repeated one HSE06 run for each charge that counts, on the structure that was picked from VASP's runs, with its own PAW files. Counting from the valence-band top, it has (+1/−1) at 0.93 eV (0.94 eV). VASP's values are in brackets. The gap, the step from the supercell's k-point to the true valence-band top and the permittivity weren't repeated. Our DFT code's orbitals weren't examined, so VASP's runs decide which states count."], "run_times": {"this_calculation": ["Our DFT code, HSE06 single point, 3 runs (48 atoms, 1 k-point): from 67 s to 80 s (charged cell) on 16 vCPUs (Intel Xeon), summing to 3.8 min.", "pydefect, finite-size charge corrections, 2 runs: 2 s each on 4 vCPUs (AMD EPYC).", "Our DFT code, r²SCAN+rVV10 single point with band energies (12 atoms, 64 k-points, bands at 26 k-points): 50 s on 4 vCPUs (Intel Xeon).", "Together these used 64 vCPU-minutes."]}}], "notes_on_the_results": {"notes": ["VASP then ran HSE06 on two of the defect's structures and on the perfect cell, with the atoms held. Those are the states that were stable in r²SCAN or might become so, and the hybrid hasn't tested any other charge. The valence-band top is the perfect cell's highest level, moved by r²SCAN's step from its k-point to the true top, and the gap of 1.0 eV is HSE06's by our DFT code. These values leave out spin–orbit coupling, which hardly changes the ground state's gap.", "As the Fermi level rises through the gap, the defect's charge goes from +1 to −1. (+1/−1) lies 0.94 eV above the valence-band top and 0.10 eV below the conduction-band bottom. It takes more than one electron at once, but there the charge 0 lies 0.09 eV higher by a hydrogen-like estimate, so near that a negative U isn't shown.", "Counting from the valence-band top, the study from r²SCAN+rVV10's energies, in the same gap, has (+1/−1) at 0.82 eV.", "At a charge of +1, it has 1 Sn at 1.97 Å, where S had 1 Sn at 2.38 Å and 3 Ag at 2.52 Å (of which 3 Ag are now 3.40 to 3.65 Å away), and lies 0.7 Å off the site, and 3 Ag atoms have moved 0.7 to 0.8 Å away from the defect's site. At a charge of −1, it has 1 Sn at 2.06 Å and 2 Ag at 2.64 Å, where S had 1 Sn at 2.38 Å and 3 Ag at 2.52 Å (of which 1 Ag is now 3.71 Å away), and lies 1.0 Å off the site, and one Sn atom has moved 1.4 Å towards the defect's site.", "The level (+1/−1) lies so near the conduction-band bottom that the charge −1 may not be stable."], "on_the_method": {"known_error": "Twenty donors' levels were 0.13 eV from measured ones on average, but the eight deeper than 0.1 eV were 0.3 off and the worst 1.2."}}, "run_times": {"this_property": ["Our DFT code, r²SCAN single point, 2 runs (12 atoms): 15 s (36 k-points) and 34 s (128 k-points) on 4 vCPUs (AMD EPYC).", "Our DFT code, r²SCAN single point with band energies (12 atoms, 96 k-points, bands at 92 k-points): 16 s on 16 vCPUs (AMD EPYC).", "Our DFT code, r²SCAN single point with band energies (12 atoms, 96 k-points, bands at 4 k-points): 20 s on 4 vCPUs (AMD EPYC).", "Our DFT code, HSE06 single point with band energies (12 atoms, 64 k-points, bands at 1 k-point): 2.4 min on 16 vCPUs (Intel Xeon).", "Our DFT code, r²SCAN single point with band energies (12 atoms, 64 k-points, bands at 4 k-points): 34 s on 4 vCPUs (Intel Xeon).", "Our DFT code, r²SCAN DFPT permittivity and Born charges with their ground state (12 atoms, 36 k-points): 4.0 min on 16 vCPUs (Intel Xeon).", "Our DFT code, r²SCAN DFPT Γ-point phonons with their ground state (12 atoms, 36 k-points): 17 min on 16 vCPUs (Intel Xeon).", "pydefect, finite-size charge corrections, 21 runs: 2 to 5 s each on 4 vCPUs, summing to 62 s.", "Its runs, timed or not, include those on the perfect crystal, and the semilocal search for the defect's structures."]}}